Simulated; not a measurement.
{"formula": "Cs2CaMgBi2", "space_group": "P-4m2", "property": "relaxed structure and formation energy", "method": {"name": "r²SCAN+rVV10", "program": "our DFT code"}, "notes": ["A learned potential took the relaxation's first steps, and DFT finished it. No distortion of lower symmetry was looked for, except any that an order of spins or orbitals brings, so the crystal may be unstable against one.", "The values with spin–orbit coupling rest on a further run, with no atom moved. All the others leave it out. In our tests on six compounds, our DFT code and VASP differed by 0.01 eV per atom on average in the coupling's effect on the formation energy.", "The hull is built from a list of measured and predicted phases of these elements, in the same method. Most of those were relaxed by a learned potential and then loosely by DFT, which in a few left the potential's cell as it was.", "Without spin–orbit coupling, which lowers free atoms of Tl, Pb, Bi and Po, the cohesive energy is too high.", "The formation energy is relative to bcc Cs, fcc Ca, hcp Mg and rhombohedral Bi.", "Our list of phases has no other structure of this formula, so none was compared.", "Without spin–orbit coupling, the gap in r²SCAN+rVV10 of a compound of Pb, Bi or Po can be far wider than the real one, as it is in PbTe and Bi₂Te₃.", "With spin–orbit coupling a gap in r²SCAN+rVV10 is usually too narrow, so it needn't be nearer the real one than the gap without."], "structure": {"cell": {"a": 5.222, "c": 8.988}, "sites": [["Cs", "2g", 0, 0.5, 0.3603], ["Ca", "1a", 0, 0, 0], ["Mg", "1b", 0.5, 0.5, 0], ["Bi", "2g", 0, 0.5, 0.8089]], "relaxed_in": "r²SCAN+rVV10", "before_relaxation": {"source": "a calculated one from the Open Quantum Materials Database", "space_group": "P-4m2", "cell": {"a": 5.204, "c": 9.204}, "sites": [["Cs", "2g", 0, 0.5, 0.3554], ["Ca", "1a", 0, 0, 0], ["Mg", "1b", 0.5, 0.5, 0], ["Bi", "2g", 0, 0.5, 0.8077]]}}, "values": {"formation_energy_eV_per_atom": -0.783, "energy_above_hull_meV_per_atom": 1, "cohesive_energy_eV_per_atom": 2.56, "band_gap_eV": 1.1, "gap_is_direct": false, "least_direct_gap_eV": 1.19, "density_g_per_cm3": 5.07, "volume_Å3_per_atom": 40.84, "magnetic_order": "none", "formation_energy_with_spin_orbit_eV_per_atom": -0.767, "band_gap_with_spin_orbit_eV": 0.64, "least_direct_gap_with_spin_orbit_eV": 0.75, "dimensions_of_bonding": 3, "is_polar": false, "nearest_neighbours_Å": {"Ca–Bi": 3.12, "Mg–Bi": 3.12, "Cs–Bi": 3.99}, "neighbours": {"Cs": "5 Bi (4 at 3.99 and 1 at 4.03 Å), 2 Ca at 4.16 Å, 2 Mg at 4.16 Å and 4 Cs at 4.47 Å", "Ca": "4 Bi at 3.12 Å, 4 Mg at 3.69 Å and 4 Cs at 4.16 Å", "Mg": "4 Bi at 3.12 Å, 4 Ca at 3.69 Å and 4 Cs at 4.16 Å", "Bi": "2 Ca at 3.12 Å, 2 Mg at 3.12 Å and 5 Cs (4 at 3.99 and 1 at 4.03 Å)"}, "lowest_mixture_of_other_formulas": [{"formula": "CsCaBi", "space_group": "P4/nmm", "share_of_atoms": 0.5, "formation_energy_eV_per_atom": -0.924, "structure_is_by_analogy": true}, {"formula": "CsMgBi", "space_group": "P4/nmm", "share_of_atoms": 0.5, "formation_energy_eV_per_atom": -0.643, "structure_is_by_analogy": true}], "energy_above_that_mixture_meV_per_atom": 1}, "notes_on_the_results": {"notes": ["The relaxed crystal is itself among the listed phases, one from OQMD.", "No moments survive from a start with parallel spins.", "The band gap is indirect, from Z to Γ. The least direct gap lies at Γ."], "on_the_method": {"known_error": "On compounds with a large volume per atom in our tests, it missed measured formation enthalpies by 0.06 eV per atom and volumes by 1.7% on average. Its competing phases and elements may have used any of our builds. Put on one zero, their energies agreed within 0.13 meV per atom in nine of ten, but about one magnetic run in fifty ended in another state."}}, "run_times": {"relaxation_and_ground_state": ["The learned potential PET-MAD, first guess at the structure, which DFT may not use (6 atoms): 11 s on 4 vCPUs (Intel Xeon).", "Our DFT code, r²SCAN+rVV10 single point, 2 runs (6 atoms, 36 k-points): 6 s and 11 s (spin-polarised) on 4 vCPUs (Intel Xeon).", "Our DFT code, r²SCAN+rVV10 relaxation, 2 runs (6 atoms): 14 s (150 k-points, 4 steps) and 17 s (36 k-points, 6 steps) on 4 vCPUs.", "Our DFT code, r²SCAN+rVV10 single point with band energies, 2 runs (6 atoms, 36 k-points): 6 s (bands at 12 k-points) and 13 s (bands at 46 k-points) on 4 vCPUs (Intel Xeon).", "Our DFT code, r²SCAN+rVV10+SOC single point with band energies, 2 runs (6 atoms, 36 k-points): 7 s (bands at 12 k-points) and 8 s (with a search for the band edges over many further k-points) on 16 vCPUs (AMD EPYC).", "Together these used 9.2 vCPU-minutes."]}}